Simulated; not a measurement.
{"formula": "ScZrPd4Ga2", "space_group": "P-6m2", "property": "optical response and colour of a metal", "method": {"name": "r²SCAN", "program": "dft", "known_error": "In our tests on 21 metals, its reflectance near 633 nm missed the measured one by 4 percentage points in the median, but by 19 to 28 in copper, TiN and AuAl₂, and in an earlier test by 38 in VN."}, "notes": ["The spectrum is that of independent particles, without local fields or spin–orbit coupling. The free electrons' damping isn't calculated, but taken as 0.1 eV. The transitions between bands are smeared by 0.1 eV, and their lifetimes, which would smooth peaks and dips, are left out.", "A reflectance is a flat surface's at normal incidence, and the colour is that of its mirror reflection in daylight. They and ε are means over polarisations. The film is free-standing and has that mean ε, and the sunlight is AM1.5G. The sphere is far smaller than the wavelength, and a value for a range is a mean over photon energy. The dip is the lowest clear local minimum from 390 to 750 nm, and its place is only rough.", "The lowest plasmon is taken as the first energy at which ε₁ rises through zero with an ε₂ under 2, or under 5 if that zero is sharp. The strongest peak of energy loss can lie far higher. Over 8 eV ε₁ often grazes zero, so the plasmon can be many eV wide, and another zero could have counted. Its energy hasn't been tested against measurement."], "structure": {"cell": {"a": 4.283, "c": 8.567}, "sites": [["Sc", "1a", 0, 0, 0], ["Zr", "1d", "1/3", "2/3", 0.5], ["Pd", "2g", 0, 0, 0.3376], ["Pd", "2h", "1/3", "2/3", 0.1654], ["Ga", "2i", "2/3", "1/3", 0.2456]], "relaxed_in": "r²SCAN", "starting_structure": "a calculated one from the Open Quantum Materials Database"}, "values": {"unscreened_plasma_energy_of_free_electrons_eV": 4.47, "least_unscreened_plasma_energy_over_polarisations_eV": 3.21, "polarisation_of_plasmon_and_onset": "across c", "lowest_plasmon_eV": 12.94, "interband_onset_eV": null, "reflectance_percent": {"450 nm": 49, "550 nm": 40, "633 nm": 35, "650 nm": 38}, "permittivity_at_633_nm": {"ε1": 3.3, "ε2": 8.5}, "dip_in_reflectance": {"wavelength_nm": 620, "reflectance_percent": 35}, "interband_ε2": {"0.5 eV": 76, "0.75 eV": 32, "1 eV": 22, "1.25 eV": 15, "1.5 eV": 12, "2 eV": 8.4, "3 eV": 14, "5 eV": 7.8}, "colour_CIELAB": {"L*": 69, "a*": -2, "b*": -10, "C*": 10}, "sunlight_absorbed_by_an_opaque_piece_percent": 44, "daylight_through_a_10_nm_film_percent": 35, "width_of_hyperbolic_range_eV": 0.0, "absorption_of_a_small_sphere_in_water_um2_per_um3": {"400 to 700 nm": 15, "700 to 1350 nm": 7.8}, "mean_interband_ε2_from_800_to_2500_nm": 26}, "ground_state": {"method": "r²SCAN", "program": "dft", "energy_above_hull_meV_per_atom": 23, "magnetic_order": "none"}, "notes_on_the_results": {"notes": ["The free electrons' plasma energy is 4.47 eV (5.0 across c and 3.2 along c). The plasmon is given for light polarised across c, where the crystal conducts best. That polarisation's ε₁ first rises through zero at 1.91 eV, but with an ε₂ of 7.4 that is too damped to count as a plasmon. The lowest zero that is sharp, or has little loss, is the plasmon at 12.94 eV.", "Up to 8 eV, the mean ε₂ of the transitions between bands has a local peak of 19 at 2.6 eV. For light polarised across c, the ε₂ of the transitions between bands is already over 1 at 0.3 eV, the lowest energy that is looked at, so no onset is given. A clear window, in which it stays under 1 just above the plasmon, is looked for only where the plasmon lies under 5 eV.", "Between 0.5 and 5 eV, a small sphere of it in water absorbs with its most prominent peak at 1.81 eV, where its cross-section for each volume is 20 μm² per μm³ and ε is −2.6 + 7.6i for the polarisation that absorbs most. By 5 eV that cross-section has risen further, to 67. The sphere's plasmon needs ε₁ near −3.5 and a small ε₂.", "From 0.89 eV to 1.91 eV, ε₁ is negative for one polarisation and positive for another, and that is the widest of several such stretches. But to count as hyperbolic it has to be larger in size than ε₂ in both, and no such range is 0.05 eV wide. Within that stretch it comes nearest at 1.79 eV, where ε is −3.2 + 7.7i across c and 5.1 + 12i along c."]}, "run_times": {"this_property": ["r²SCAN single point with independent-particle optics (8 atoms, 500 k-points, 133 bands, k·p interpolation between the k-points): 2.1 min on 4 vCPUs (AMD EPYC)."]}}